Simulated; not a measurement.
{"formula": "La2Pd3Ag", "space_group": "Pnma", "property": "plasma frequency and Fermi velocity", "method": {"name": "r²SCAN", "program": "The DFT code and BoltzTraP2 26.3.1", "known_error": "In our tests on 28 metals, its plasma frequencies missed the measured ones by 13% in the median and were mostly too high, most of all in the magnets Fe and FeSn, at 1.7 and 2.6 times the measured."}, "notes": ["BoltzTraP2 interpolated the bands from 510 irreducible k-points. The sums over the Fermi surface are at 300 K, without spin–orbit coupling. The plasma frequency is Drude's, unscreened. All electrons are taken to have one mean free path λ, which isn't calculated. Correlations that make electrons heavier are left out."], "values": {"plasma_frequency_eV": 2.36, "rms_fermi_velocity_1e5_m_per_s": 2.92, "resistivity_times_mean_free_path_1e-16_ohm_m2": 28.4, "lowest_plasma_frequency_eV": 1.85, "highest_plasma_frequency_eV": 2.73, "resistivity_times_mean_free_path_along_best_axis_1e-16_ohm_m2": 24.3, "resistivity_times_mean_free_path_along_worst_axis_1e-16_ohm_m2": 40.5}, "structure": {"cell": {"a": 7.44, "b": 4.021, "c": 17.679}, "sites": [["La", "4c", 0.1034, 0.25, 0.2068], ["La", "4c", 0.157, 0.25, 0.4285], ["Pd", "4c", 0.0947, 0.25, 0.6537], ["Pd", "4c", 0.2123, 0.25, 0.8095], ["Pd", "4c", 0.2685, 0.25, 0.052], ["Ag", "4c", 0.4873, 0.25, 0.5601]], "relaxed_in": "r²SCAN", "starting_structure": "a calculated one from the Alexandria database"}, "ground_state": {"method": "r²SCAN", "program": "dft", "energy_above_hull_meV_per_atom": 32, "magnetic_order": "none"}, "notes_on_the_results": {"notes": ["The plasma frequency is 2.73 eV along b, 2.43 along a and 1.85 along c, with a root mean square of 2.36. On their own k-mesh, these sums have 0.55 states per eV and atom at the Fermi level.", "The resistivity times λ is 24.3 × 10⁻¹⁶ Ω m² along b, 25.1 along a and 40.5 along c, with a harmonic mean of 28.4."]}, "run_times": {"this_property": ["r²SCAN single point with band energies, 8 runs (24 atoms, 100 k-points): from 24 s (bands at 36 k-points) to 4.3 min (bands at 320 k-points) on 16 vCPUs, summing to 20 min.", "BoltzTraP2, band interpolation and Boltzmann transport, 4 runs (24 atoms): from 2 s (11 bands, 36 irreducible k-points) to 4 s (13 bands, 510 irreducible k-points) on 4 vCPUs (AMD EPYC), summing to 12 s.", "Together these used 5.4 vCPU-hours."]}}